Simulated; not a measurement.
{"material": "amorphous SiO₂/largely crystalline HfO₂ with an oxide layer of 50% Mg and 50% Po, at 10.9×10¹⁴ cations/cm²", "family": "thinner and thicker dipole layers between amorphous silica and largely crystalline hafnia", "design": {"dopant": "Mg", "codopant": "Po", "share": 50, "cations": 12}, "added_cations_1e14_per_cm2": {"Mg": 5.44, "Po": 5.44}, "method": "Learned potentials made this structure. NEP89 quenched the two films, and PET-MAD relaxed them, and then, with every mass set to 25 u, melted the middle of the stack at 5000 K, held it at 3200 K for 4.5 ps, cooled it to 1400 K in 9 ps and then to 100 K, and relaxed it. r²SCAN at 500 eV (PAW, Γ point, dipole correction) then relaxed it for up to 12 steps, towards 0.12 eV/Å. Atoms tagged 0 stayed where the potentials put them, and those tagged 2 moved as one body. The undoped stacks' and crystalline oxides' values were calculated beforehand in the DFT code, with the same PAW files. A threshold shift is the vacuum step of a blank, which is the same stack with a layer of HfO₂, less this stack's. The blank's layer has as many cations as this one. What HSE06 adds to the blank is taken from a blank with eight. No cell was tested for whether bonds still join the silica to the hafnia.", "check_against_measurements": "At this dose the method failed its check. With La, Al and Y, mean shifts from the blank were 0.37 V off, where predicting no shift gives 0.29, though the three came out in the measured order. From the stack with no layer, which wasn't the check's zero, they were 0.20 V off. The measured values were interpolated or scaled from other doses, and the other elements and quantities are unchecked at this one. Measured with Mg alone, in other stacks: −0.2 V (Ritzenthaler et al., ICICDT 2015) and −0.5 V (Sato et al., VLSI Symposium 2008), both at unknown doses. No measured shift was compared for Po.", "limits": "There is no silicon channel, gate metal or fixed charge, and the layer was put at the interface by hand. The potentials have no explicit long-range electrostatics. PET-MAD's energies favour large dipoles more than r²SCAN's do, so it probably exaggerates differences between layers. The slab's free faces can set its gap. The melt's height is fixed by an assumed volume for each oxide, which the added thickness mostly repeats.", "note": "This is one small glass. Its step scatters from glass to glass by 0.6 to 1.2 V, depending on the layer, so only the mean of many is a prediction. A state's shares are as the DFT code divides it among the atoms, and another division would give other shares.", "zero_of_the_shifts": "The blank only adds HfO₂ to HfO₂, which should shift nothing, yet its vacuum step lies 0.41 ± 0.05 V from that of the stack with no layer, for an unknown cause. So the zero of these shifts is unsure by about that much, and those from the blank were mostly more negative than the measured ones.", "threshold_shift_of_all_cells_V": {"mean": -0.661, "standard_error": 0.072, "cells": 127, "mean_from_the_stack_with_no_layer": -0.252}, "r2SCAN": {"vacuum_step_hafnia_less_silica_eV": -0.117, "slab_gap_eV": 3.045, "highest_filled_state_shares": {"Si": 0.0, "O": 0.95, "Hf": 0.05, "Po": 0.0, "Mg": 0.0}, "lowest_empty_state_shares": {"Si": 0.02, "O": 0.47, "Hf": 0.01, "Po": 0.49, "Mg": 0.01}, "threshold_shift_V": -1.736, "largest_force_left_eV_per_angstrom": 0.09, "dopants": {"Mg": {"effective_coordination_number": 4.27, "oxygen_bond_angstrom": 2.035, "share_of_its_oxygens_on_Si": 0.36, "share_of_its_oxygens_on_Hf": 0.41}, "Po": {"effective_coordination_number": 3.69, "oxygen_bond_angstrom": 2.085, "share_of_its_oxygens_on_Si": 0.35, "share_of_its_oxygens_on_Hf": 0.35}}, "Si_O_Si_bridges": 42, "oxygens_on_one_Si": 12, "O_O_bonds": 0}, "structure_from_the_learned_potentials": {"cell_angstrom": [10.5, 10.5, 30.0], "elements": "Si O O O O O O Si O Si O O Si O Si Si O O O O O O O Si O Si Si Si O Si O O Si O Si O O O Si Si O O O O O O Si Si O O O O O O Si Si O O O O O Si Si O O O O Si O Si O Si Hf O O Hf O O Hf Hf Hf O O Hf O O Hf O O O O O O Hf Hf O O Hf O O O O O O O O Hf O O Hf O O Hf Hf O O Hf O O O O O O Hf O Hf O O O Hf O O O Hf Hf Hf Hf O O O O O Hf Hf Po Mg O O Mg Po O O O O O O Mg O Mg Mg Po O Po O O O O Mg O Po O O O Po", "tags": "111010101010111010011001010101100011111010010110000111001101001101000001211112221112221121212212111211121112221221221211222121111212212121212222111111111111111111111111111111", "positions_angstrom": [[7.463, 3.395, 11.97], [5.519, 0.408, 16.422], [6.199, 10.466, 13.944], [4.388, 4.452, 6.153], [1.067, 8.162, 14.262], [7.135, 4.186, 6.086], [2.211, 2.102, 11.926], [8.097, 5.47, 6.462], [3.332, 4.29, 11.314], [2.338, 1.19, 5.897], [6.459, 1.193, 9.86], [5.652, 2.505, 7.53], [5.537, 6.307, 9.139], [6.939, 6.394, 9.974], [9.873, 2.943, 13.34], [0.326, 8.301, 8.522], [3.679, 10.037, 10.363], [5.387, 7.601, 8.131], [7.51, 8.94, 7.064], [0.138, 0.037, 16.693], [2.742, 6.54, 12.495], [2.685, 3.723, 7.865], [7.8, 0.941, 7.655], [0.937, 1.748, 10.991], [9.202, 10.196, 5.509], [3.586, 2.689, 11.208], [0.176, 9.542, 5.84], [2.949, 5.819, 11.014], [9.549, 5.746, 5.761], [5.332, 0.993, 14.934], [6.598, 9.56, 11.46], [5.148, 8.707, 5.869], [6.307, 1.23, 8.302], [0.181, 9.492, 7.454], [2.2, 9.586, 10.477], [6.292, 4.095, 12.845], [9.883, 7.898, 9.783], [4.197, 6.333, 10.072], [8.036, 5.206, 9.631], [5.132, 10.328, 6.125], [9.428, 1.979, 14.561], [1.743, 5.409, 5.925], [5.978, 4.854, 8.367], [1.487, 6.032, 10.304], [0.517, 6.892, 7.732], [3.511, 2.17, 9.646], [6.122, 3.972, 14.47], [0.481, 6.482, 6.158], [0.49, 7.967, 5.372], [2.345, 2.781, 5.44], [3.814, 0.568, 5.58], [4.227, 9.119, 19.306], [1.749, 8.624, 9.248], [10.193, 2.053, 11.949], [2.765, 4.144, 6.295], [6.256, 7.944, 6.8], [7.509, 3.84, 10.396], [4.798, 2.07, 11.956], [8.501, 5.274, 8.037], [3.759, 1.191, 14.608], [6.557, 0.323, 5.462], [7.849, 10.387, 6.393], [1.567, 7.673, 12.84], [0.602, 3.911, 13.758], [1.267, 0.123, 5.268], [0.971, 2.586, 9.585], [5.297, 0.058, 7.751], [2.272, 2.344, 8.611], [1.971, 1.234, 7.481], [5.749, 4.013, 6.976], [7.004, 6.656, 6.181], [10.486, 6.6, 10.661], [10.042, 2.055, 24.297], [4.366, 1.607, 19.6], [7.261, 3.808, 21.092], [0.656, 5.501, 20.6], [7.681, 7.598, 17.506], [3.644, 3.804, 24.724], [2.202, 7.303, 23.202], [4.793, 5.552, 24.29], [3.222, 3.59, 19.394], [9.893, 5.706, 18.943], [7.225, 7.146, 20.963], [10.04, 5.554, 24.306], [6.042, 5.553, 22.705], [6.084, 0.302, 24.671], [0.585, 2.026, 20.56], [1.96, 3.747, 21.099], [8.893, 7.306, 24.732], [4.675, 6.31, 19.397], [8.896, 0.311, 24.732], [9.766, 1.888, 18.78], [8.894, 3.803, 24.727], [4.791, 9.05, 24.296], [0.397, 9.049, 20.66], [0.792, 9.048, 22.72], [2.966, 10.445, 17.177], [8.705, 3.777, 18.958], [9.319, 9.008, 19.146], [0.835, 3.806, 24.67], [9.903, 0.346, 20.826], [7.338, 5.345, 18.971], [7.729, 10.194, 17.602], [3.32, 9.051, 22.908], [7.736, 7.457, 13.372], [1.962, 0.29, 21.018], [3.084, 7.472, 19.266], [8.571, 2.056, 22.908], [0.836, 0.305, 24.67], [7.457, 7.305, 23.198], [2.26, 4.936, 15.828], [3.644, 7.303, 24.723], [10.043, 9.054, 24.307], [6.048, 5.484, 20.567], [8.57, 9.057, 22.921], [3.316, 5.553, 22.907], [9.36, 8.883, 16.843], [0.799, 2.054, 22.715], [4.742, 3.885, 20.666], [7.156, 0.474, 20.949], [0.79, 5.558, 22.718], [3.323, 2.052, 22.913], [6.085, 3.81, 24.67], [6.015, 2.175, 20.603], [3.645, 0.301, 24.726], [8.408, 0.487, 19.376], [9.994, 7.017, 16.51], [6.212, 2.362, 14.834], [9.975, 7.247, 20.903], [7.458, 0.306, 23.204], [2.033, 7.232, 21.023], [8.569, 5.556, 22.917], [6.084, 7.299, 24.666], [8.496, 7.098, 19.429], [7.455, 3.806, 23.198], [2.979, 0.174, 19.18], [4.791, 2.053, 24.303], [1.975, 5.3, 19.05], [6.045, 2.059, 22.72], [9.98, 3.76, 20.585], [0.834, 7.305, 24.68], [6.045, 9.049, 22.713], [2.206, 3.802, 23.198], [2.208, 0.302, 23.199], [6.049, 8.385, 13.347], [10.073, 2.16, 16.542], [9.412, 5.456, 10.447], [6.954, 4.916, 15.426], [8.403, 5.698, 16.417], [2.486, 3.375, 14.427], [2.014, 8.915, 11.943], [1.506, 2.121, 15.782], [2.732, 7.036, 17.308], [0.1, 7.112, 12.209], [7.259, 2.242, 19.008], [5.61, 8.111, 15.438], [0.943, 5.891, 17.253], [9.096, 9.99, 12.648], [5.151, 0.405, 11.064], [8.201, 0.506, 14.127], [1.894, 0.04, 15.55], [8.67, 9.355, 15.133], [4.178, 5.629, 16.515], [1.588, 9.014, 19.085], [4.107, 3.978, 17.638], [4.542, 4.424, 14.717], [7.579, 1.745, 12.176], [9.501, 8.308, 13.65], [8.749, 3.955, 12.802], [8.253, 0.158, 10.974], [9.314, 3.952, 17.074], [0.98, 0.219, 10.494], [1.9, 2.08, 19.023], [5.975, 9.07, 17.238]]}, "structure_after_r2SCAN": {"cell_angstrom": [10.5, 10.5, 30.0], "elements": "Si O O O O O O Si O Si O O Si O Si Si O O O O O O O Si O Si Si Si O Si O O Si O Si O O O Si Si O O O O O O Si Si O O O O O O Si Si O O O O O Si Si O O O O Si O Si O Si Hf O O Hf O O Hf Hf Hf O O Hf O O Hf O O O O O O Hf Hf O O Hf O O O O O O O O Hf O O Hf O O Hf Hf O O Hf O O O O O O Hf O Hf O O O Hf O O O Hf Hf Hf Hf O O O O O Hf Hf Po Mg O O Mg Po O O O O O O Mg O Mg Mg Po O Po O O O O Mg O Po O O O Po", "tags": "111010101010111010011001010101100011111010010110000111001101001101000001211112221112221121212212111211121112221221221211222121111212212121212222111111111111111111111111111111", "positions_angstrom": [[7.585, 3.313, 11.96], [5.765, 0.218, 16.425], [6.337, 10.303, 13.917], [4.388, 4.452, 6.153], [1.151, 8.055, 14.266], [7.135, 4.186, 6.086], [2.259, 2.016, 11.896], [8.097, 5.47, 6.462], [3.336, 4.24, 11.286], [2.338, 1.19, 5.897], [6.484, 1.168, 9.853], [5.652, 2.505, 7.53], [5.572, 6.305, 9.135], [6.98, 6.381, 9.962], [9.979, 2.76, 13.362], [0.326, 8.301, 8.522], [3.72, 9.973, 10.411], [5.387, 7.601, 8.131], [7.51, 8.94, 7.064], [0.313, -0.342, 16.601], [2.818, 6.504, 12.475], [2.685, 3.723, 7.865], [7.8, 0.941, 7.655], [0.981, 1.674, 10.97], [9.202, 10.196, 5.509], [3.613, 2.643, 11.184], [0.176, 9.542, 5.84], [2.999, 5.776, 10.999], [9.549, 5.746, 5.761], [5.494, 0.816, 14.955], [6.619, 9.489, 11.404], [5.148, 8.707, 5.869], [6.307, 1.23, 8.302], [0.181, 9.492, 7.454], [2.235, 9.529, 10.451], [6.421, 4.012, 12.834], [9.924, 7.894, 9.812], [4.25, 6.303, 10.084], [8.075, 5.189, 9.633], [5.132, 10.328, 6.125], [9.551, 1.743, 14.545], [1.743, 5.409, 5.925], [5.978, 4.854, 8.367], [1.545, 6.018, 10.281], [0.517, 6.892, 7.732], [3.525, 2.134, 9.619], [6.211, 3.803, 14.44], [0.481, 6.482, 6.158], [0.49, 7.967, 5.372], [2.345, 2.781, 5.44], [3.814, 0.568, 5.58], [4.546, 8.749, 19.126], [1.783, 8.588, 9.207], [10.245, 1.898, 11.947], [2.765, 4.144, 6.295], [6.256, 7.944, 6.8], [7.598, 3.81, 10.398], [4.829, 2.05, 11.942], [8.501, 5.274, 8.037], [3.922, 0.981, 14.632], [6.557, 0.323, 5.462], [7.849, 10.387, 6.393], [1.62, 7.595, 12.825], [0.746, 3.671, 13.779], [1.267, 0.123, 5.268], [0.982, 2.568, 9.596], [5.297, 0.058, 7.751], [2.272, 2.344, 8.611], [1.971, 1.234, 7.481], [5.749, 4.013, 6.976], [7.004, 6.656, 6.181], [10.545, 6.567, 10.642], [10.326, 1.631, 24.21], [4.625, 1.198, 19.527], [7.542, 3.415, 20.965], [0.947, 5.1, 20.525], [7.841, 7.277, 17.492], [3.928, 3.38, 24.637], [2.486, 6.879, 23.115], [5.076, 5.128, 24.203], [3.489, 3.154, 19.304], [10.181, 5.306, 18.873], [7.51, 6.722, 20.88], [10.324, 5.131, 24.219], [6.326, 5.129, 22.618], [6.368, -0.122, 24.584], [0.857, 1.623, 20.494], [2.247, 3.312, 20.997], [9.176, 6.882, 24.645], [4.998, 5.944, 19.215], [9.18, -0.113, 24.645], [10.027, 1.506, 18.73], [9.177, 3.379, 24.64], [5.075, 8.626, 24.209], [0.677, 8.655, 20.596], [1.076, 8.624, 22.633], [3.177, 10.032, 17.062], [8.929, 3.366, 18.96], [9.619, 8.622, 19.039], [1.119, 3.382, 24.583], [10.174, -0.059, 20.768], [7.614, 4.977, 18.854], [7.958, 9.858, 17.56], [3.604, 8.627, 22.821], [7.722, 7.293, 13.172], [2.242, -0.119, 20.923], [3.371, 7.083, 19.198], [8.855, 1.632, 22.821], [1.12, -0.119, 24.583], [7.741, 6.881, 23.112], [2.423, 4.59, 15.889], [3.928, 6.879, 24.636], [10.327, 8.63, 24.22], [6.324, 5.086, 20.465], [8.854, 8.633, 22.834], [3.6, 5.129, 22.82], [9.521, 8.503, 16.77], [1.082, 1.63, 22.628], [5.023, 3.495, 20.539], [7.413, 0.058, 20.866], [1.074, 5.134, 22.631], [3.606, 1.628, 22.826], [6.369, 3.386, 24.584], [6.271, 1.762, 20.531], [3.928, -0.123, 24.64], [8.681, 0.087, 19.328], [10.144, 6.64, 16.481], [6.342, 2.2, 14.789], [10.258, 6.852, 20.822], [7.742, -0.118, 23.117], [2.33, 6.813, 20.94], [8.853, 5.132, 22.83], [6.368, 6.875, 24.579], [8.78, 6.72, 19.361], [7.739, 3.382, 23.111], [3.225, -0.212, 19.079], [5.075, 1.629, 24.216], [2.288, 4.918, 18.984], [6.329, 1.635, 22.633], [10.263, 3.363, 20.533], [1.118, 6.881, 24.593], [6.329, 8.625, 22.626], [2.49, 3.379, 23.111], [2.491, -0.122, 23.112], [6.074, 8.259, 13.295], [10.231, 1.814, 16.543], [9.466, 5.436, 10.42], [6.994, 4.734, 15.46], [8.503, 5.32, 16.519], [2.603, 3.099, 14.481], [1.975, 8.853, 11.909], [1.638, 1.805, 15.783], [2.96, 6.713, 17.255], [0.159, 7.003, 12.212], [7.512, 1.825, 18.945], [5.704, 7.919, 15.338], [1.141, 5.559, 17.229], [9.138, 9.842, 12.599], [5.201, 0.374, 11.073], [8.338, 0.254, 14.171], [2.048, -0.252, 15.498], [8.732, 9.035, 15.098], [4.391, 5.281, 16.55], [1.891, 8.615, 19.032], [4.364, 3.563, 17.537], [4.626, 4.227, 14.648], [7.638, 1.663, 12.127], [9.485, 8.1, 13.546], [8.879, 3.811, 12.827], [8.267, 0.069, 10.977], [9.422, 3.561, 17.042], [1.025, 0.166, 10.424], [2.156, 1.653, 18.919], [6.164, 8.824, 17.176]]}, "run_times": ["melt and quench of 2 cells with the learned potential PET-MAD, 64 runs (174 atoms): 2,159 to 5,844 s each on 4 vCPUs (AMD EPYC, Intel Xeon).", "r²SCAN relaxation, 128 runs (174 atoms): 508 to 2,954 s each on 16 vCPUs (AMD EPYC, Intel Xeon).", "HSE06 single point, 4 runs (174 atoms): 959 to 1,443 s each on 16 vCPUs (AMD EPYC)."]}